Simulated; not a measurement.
{"formula": "KZn2Ge2", "space_group": "I4/mmm", "property": "electric field gradients and quadrupole couplings", "method": {"name": "r²SCAN", "program": "dft", "known_error": "In our tests on 74 crystals, 83 quadrupole couplings of various elements lay typically 10% from the measured ones, and within 25% four times in five, though small ones can be far off."}, "notes": ["The gradients are for atoms at rest. Vzz is the tensor's principal value of largest size. A coupling is the size of eQVzz/h, for the isotope's tabulated quadrupole moment Q (Stone, IAEA, INDC(NDS)-0833, 2021)."], "caution": "Some of these results are doubtful; see the notes after them.", "structure": {"cell": {"a": 4.366, "c": 10.703}, "sites": [["K", "2a", 0, 0, 0], ["Zn", "4d", 0, 0.5, 0.25], ["Ge", "4e", 0, 0, 0.3812]], "relaxed_in": "r²SCAN", "starting_structure": "a calculated one from the Alexandria database"}, "values": {"sites": {"K": {"Vzz_1e21_V_per_m2": 0.77, "asymmetry": 0.0, "isotope": "39K", "quadrupole_coupling_size_MHz": 1.13, "highest_NQR_line_MHz": 0.565}, "Zn": {"Vzz_1e21_V_per_m2": -2.23, "asymmetry": 0.0, "Vzz_axis": "along c", "isotope": "67Zn", "quadrupole_coupling_size_MHz": 6.57, "highest_NQR_line_MHz": 1.97}, "Ge": {"Vzz_1e21_V_per_m2": 3.35, "asymmetry": 0.0, "isotope": "73Ge", "quadrupole_coupling_size_MHz": 15.9, "highest_NQR_line_MHz": 2.64}}}, "ground_state": {"method": "r²SCAN", "program": "dft", "energy_above_hull_meV_per_atom": 41, "magnetic_order": "none"}, "notes_on_the_results": {"notes": ["At K and Ge, a coarser mesh of k-points may change the gradient by up to a quarter, or by 0.04 × 10²¹ V/m² where it is small."]}, "run_times": {"this_property": ["r²SCAN single point with electric field gradients, 2 runs (5 atoms): 24 s (1,944 k-points) and 42 s (4,000 k-points) on 4 vCPUs (Intel Xeon)."]}}